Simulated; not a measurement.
{"property": "migration barrier of a dopant or an impurity", "host": "HfO2", "host_structure": "polar orthorhombic", "guest": "P", "defect": "interstitial P", "charge": -1, "unpaired_electrons": 0, "choice_of_charge": "A rough first look in r²SCAN tried the charges +5, +3, +1 and −1. This one was taken as the lowest of those over part of the gap. It needn't be the stable one at a given Fermi level.", "definition": "The highest point of the lowest path that was found on which the guest can travel without end in at least one direction, counted from the defect's lowest form (a form is a relaxed local minimum), at a fixed charge and spin. As for diffusion in equilibrium, the path needn't pass through that form, though a guest that starts there has to get out of it first. The guest may take a host atom's site while that atom stays beside it (within 3.3 Å for the lowest form, unless the path has a lower one, and about 4.7 Å on the way, or 0.3 Å more in the larger cell). It leaves out the energy to form the defect, and any trapping at others.", "method": "Plane-wave PAW DFT in our DFT code, on the host's r²SCAN lattice, with the supercell fixed and all atoms free. Forms were relaxed from many starts and joined by climbing-image elastic bands, in r²SCAN at 420 eV, in 96 sites with one mean-value k-point. The search then went on from its low forms and hops in 288 sites with the Γ point. In all it took 223 relaxations and 194 bands in r²SCAN. r²SCAN's barrier is from single points on the deciding structures, at 520 eV with one mean-value k-point. HSE06's adds to each of those the change from r²SCAN to HSE06 in the 96-site cell, where both relaxed the forms and the bands. HSE06 had no search of its own. The barrier has no spin polarisation. Single points at 420 eV, with the searches' k-points, then tested the lowest form and the highest saddle against r²SCAN's triplet and, if that lay under 2.5 eV above, against a start with opposite spins. Warnings about magnetism can come from those. A charged cell has a uniform background, and no correction, which would nearly cancel in a barrier. There is no zero-point, thermal, spin–orbit or added dispersion term.", "known_errors": "Against measured barriers of interstitials, r²SCAN missed 13 in covalent semiconductors, mostly silicon, by 0.11 eV on average (at worst 0.75 too low); 5 of H, Li and He in TiO₂, SnO₂ and In₂O₃ by 0.42 eV on average (at worst 1.15 too low); and 10 loosely measured ones, most in nitrides, by 0.43 eV on average (at worst 1.15 too low). HSE06 did about as well. None was of a halogen or in HfO₂, ZrO₂ or Al₂O₃, and a measured barrier can include trapping or be along a harder direction. The search can miss a lower form or path. A second one, with other random starts and twice the effort, moved 3 of 97 barriers by over 0.1 eV. VASP, on the same structures, came within 0.02 eV of 18 r²SCAN barriers of closed-shell defects in hosts with a gap, on average, and 0.11 at worst.", "migration_barrier_eV": {"r2SCAN": 0.67, "HSE06": 0.67}, "r2SCAN_barrier_is_for_travel": "along [1 0 0]", "directions": {"about": "These are r²SCAN's as relaxed, and those by extent count from form A. Directions and planes are in the conventional cell, and stand for their equivalents, which together may span more dimensions than one path does. All but the lowest had a lighter search, and so are upper bounds.", "r2SCAN_barriers_by_extent_of_travel_eV": {"along [1 0 0]": 0.67, "within the (0 1 0) plane": 1.3, "in all three dimensions": 2.02}, "if_it_never_rests_on_a_host_site": {"r2SCAN_barrier_eV": 0.59, "from_a_form_whose_r2SCAN_energy_is_eV": 0.08, "which_is": "P 0.8 Å from a site of O, with a displaced O atom 1.7 Å from it. Nearest to the guest are 1 O at 1.71 Å."}}, "path": {"about": "Structures and energies here are r²SCAN's as relaxed, before the final single points, and energies count from form A. A letter stands for all of a form's copies by symmetry, and a hop may be taken either way. Up to five of the lowest forms are listed, with those on the path. Other atoms than those named may lie well off their sites.", "forms": {"A": {"r2SCAN_energy_eV": 0.0, "is": "P 0.4 Å from a site of O, with a displaced O atom 1.7 Å from it. Nearest to the guest are 1 O at 1.66 Å."}, "B": {"r2SCAN_energy_eV": 0.04, "is": "P on a site of O, with a displaced O atom 1.7 Å from it. Nearest to the guest are 1 O at 1.67 Å."}, "C": {"r2SCAN_energy_eV": 0.08, "is": "P 0.8 Å from a site of O, with a displaced O atom 1.7 Å from it. Nearest to the guest are 1 O at 1.71 Å."}, "D": {"r2SCAN_energy_eV": 0.11, "is": "P 0.6 Å from a site of O, with a displaced O atom 1.7 Å from it. Nearest to the guest are 1 O at 1.71 Å."}, "E": {"r2SCAN_energy_eV": 0.23, "is": "P between the sites. Nearest to the guest are 1 O at 1.72 Å."}, "F": {"r2SCAN_energy_eV": 0.51, "is": "P 0.8 Å from a site of O, with a displaced O atom 1.7 Å from it. Nearest to the guest are 1 O at 1.67 Å."}, "G": {"r2SCAN_energy_eV": 0.53, "is": "P 0.6 Å from a site of O, with a displaced O atom 1.7 Å from it. Nearest to the guest are 1 O at 1.70 Å."}}, "hops": [{"hop": 1, "between": ["A", "C"], "largest_moves": "O by 1.5 Å and P by 1.1 Å", "r2SCAN_energies_along_it_eV": [0.0, 0.14, 0.14, 0.47, 0.24, 0.08]}, {"hop": 2, "between": ["F", "C"], "largest_moves": "P by 1.8 Å", "r2SCAN_energies_along_it_eV": [0.51, 0.57, 0.65, 0.67, 0.45, 0.2, 0.08], "is_the_highest": true}, {"hop": 3, "between": ["F", "G"], "largest_moves": "O by 0.5 Å and P by 0.4 Å", "r2SCAN_energies_along_it_eV": [0.51, 0.54, 0.55, 0.55, 0.53]}, {"hop": 4, "between": ["G", "E"], "largest_moves": "P by 0.9 Å, O by 0.9 Å and O by 0.8 Å", "r2SCAN_energies_along_it_eV": [0.53, 0.58, 0.51, 0.35, 0.23]}, {"hop": 5, "between": ["E", "C"], "largest_moves": "P by 1.2 Å", "r2SCAN_energies_along_it_eV": [0.23, 0.3, 0.48, 0.17, 0.08]}], "a_sequence_of_hops_that_repeats": [1, 2, 3, 4, 5, 1], "at_the_highest_saddle": "Nearest to the guest are 1 O at 1.79 Å and 1 O at 2.19 Å."}, "r2SCAN_as_relaxed_by_sites_in_the_supercell_eV": {"96": 0.69, "288": 0.67, "96, for the larger cell's form and saddle": 0.68}, "structures": {"about": "The cells are the host's r²SCAN ones. The atoms are those within 4.5 Å of the guest, in Å from it, as r²SCAN relaxed them. The saddle needn't lie beside the lowest form.", "space_group": "Pca2_1 (29)", "conventional_cell_ang": [[5.246, 0.0, 0.0], [0.0, 5.03, 0.0], [0.0, 0.0, 5.059]], "supercell_ang": [[10.493, 0.0, 10.118], [10.493, 0.0, -10.118], [0.0, 15.091, -10.118]], "lowest_form": ["P 0.00 0.00 0.00", "O 1.00 0.89 0.98", "Hf 0.74 -2.21 0.51", "Hf -2.18 1.05 0.44", "Hf 0.34 1.01 -2.31", "O 2.48 -0.95 -0.21", "O -0.98 2.31 -0.89", "O 1.69 1.97 -1.03", "O -1.63 -0.01 2.43", "O -2.82 -0.74 -0.30", "O 1.06 -1.06 2.55", "O -0.89 -2.76 -0.84", "O -0.87 2.38 1.71", "Hf 0.18 0.79 2.96", "O -1.43 -0.06 -2.84", "O 1.22 -0.74 -2.88", "Hf 0.68 3.19 0.47", "Hf 3.23 0.91 0.46", "O -0.77 -2.84 1.73", "Hf -2.31 -1.75 -2.12", "O 2.43 2.57 1.33", "O 1.79 -3.31 -0.89", "Hf 2.93 -1.76 -2.08", "Hf -2.35 -1.79 2.99", "O -3.63 1.95 -0.86", "O 1.96 -3.30 1.76", "O -0.79 2.36 -3.46", "O -3.48 1.95 1.74", "O 3.70 -0.04 2.30", "O -0.75 -2.73 -3.38", "O 1.89 1.94 -3.50"], "highest_saddle": ["P 0.00 0.00 0.00", "O -0.60 0.15 -1.68", "O 0.65 -0.41 2.05", "Hf 1.41 -1.72 -0.66", "Hf -1.66 1.64 -0.38", "Hf -1.22 -1.20 2.02", "O 2.18 0.12 -1.54", "O -2.12 0.62 1.62", "O -0.27 2.68 0.81", "O 0.04 -2.79 0.69", "Hf 1.40 1.46 2.06", "O 0.08 2.56 -1.76", "O 0.06 -2.60 -1.90", "O 3.14 0.43 1.29", "O -3.28 0.51 -1.16", "Hf 1.36 1.36 -3.00", "O -2.72 -2.19 0.72", "Hf -1.17 -1.22 -3.17", "O 2.65 -2.30 0.76", "O -2.53 -2.15 -1.81", "O 2.45 2.80 0.73", "Hf -1.51 -3.55 -0.53", "Hf 3.68 1.39 -0.52", "O 0.55 -0.24 -3.95", "Hf 1.07 3.85 -0.47", "O 0.00 2.42 3.30", "O -2.88 2.89 0.79", "O -0.84 -0.34 4.07", "O 2.66 2.72 -1.77", "O -0.04 -2.68 3.25", "O 2.89 -2.45 -1.91", "O -2.63 2.91 -1.80", "Hf -4.14 -1.21 -0.54", "Hf 1.45 -3.62 2.04", "O -2.13 0.43 -3.86", "O 1.95 0.56 3.98"]}, "warnings_in_any_run_including_those_set_aside": {"cutoff_below_recommended": "The cutoff of 420 eV is below the recommended 500 eV.", "changed_orbitals": "An atom's p, d or f electrons moved to other orbitals or atoms between two SCF runs.", "neb_end_point": "The first end point is at least 0.008 eV higher than another geometry on the same side of the energy maximum, so the barrier from this end point is underestimated."}, "run_times": ["a first look at one charge, with several r²SCAN relaxations side by side, in our DFT code (97 atoms): 579 s on 16 vCPUs (AMD EPYC).", "a stretch of the search, which is many r²SCAN relaxations and elastic bands, in our DFT code, 9 runs (97 to 289 atoms): 1,012 to 6,644 s each on 16 vCPUs (AMD EPYC).", "r²SCAN single point, in our DFT code, 2 runs (97 atoms): 40 to 43 s each on 16 vCPUs (AMD EPYC).", "r²SCAN single point, at the higher cutoff and on the finer mesh, in our DFT code, 8 runs (289 atoms): 196 to 220 s each on 16 vCPUs (AMD EPYC).", "relaxations in r²SCAN and then in HSE06, in our DFT code, 3 runs (97 atoms): 145 to 174 s each on 16 vCPUs (AMD EPYC).", "elastic bands in r²SCAN and then in HSE06, with their ends' relaxations, in our DFT code, 5 runs (97 atoms): 764 to 1,365 s each on 16 vCPUs (AMD EPYC).", "HSE06 single point, in our DFT code (97 atoms): 112 s on 16 vCPUs (AMD EPYC).", "r²SCAN single points that test a closed shell against spin-polarised states, in our DFT code, 3 runs (97 to 289 atoms): 105 to 491 s each on 16 vCPUs (AMD EPYC)."]}